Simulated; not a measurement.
{"title": "The resistivity that dilute Ta adds to Cu", "method": "Plane-wave PAW DFT in our DFT code, at 570 eV with a Fermi–Dirac smearing of 0.1 eV. In a small cell of 64 sites, r²SCAN relaxed each defect from one or more shaken starts with no symmetry, and the lowest end was searched for lower electronic and magnetic states in each functional but LAK, which is run without spin, and only where r²SCAN finds no moment. A moment that gains under 0.01 eV is dropped. That form, and up to two within 0.2 eV of it, were then relaxed with their symmetry held in a large cell of 216 sites at the crystal's own lattice, which chose between them. The resistivity is that of a lone defect in the infinite metal, to all orders in the large cell's self-consistent potential (on 4×4×4 k-points), and is averaged over its equivalent sites and orientations. One at.% is one defect for each 100 of the crystal's atoms. PBEsol, RPBE and LAK take the same structure, scaled to their own volume of the crystal. It's the cold, dilute limit, with no phonons, clusters or Kondo effect, and with no spin–orbit coupling unless that is named.", "our tests": "In our r²SCAN tests on about ten symmetric defects in six good metals, a denser mesh or a smearing of 0.04 eV changed the resistivity by at most 2%, and a cell of half the size by at most 4% (or 5% for one very weak scatterer). On 28 impurities' places, about twice as many fresh starts of the same kinds found nothing lower by more than about 0.01 eV, but other kinds of start often did. The functionals' spread is no bound on the error. Where H, B, C, N, O, F, P, S, Cl or Ar stands for a host atom, it was also searched from farther off that site. That found a lower form or pair at about one site in five, as their records say. Other guests had that search only in a few roomy hosts. About 600 of the searched sites also had a wider search in VASP, which led to a still lower form or pair at about 4% of them, so some of the rest probably have one too.", "lab check": "This method passed its lab check on elemental metals. The main method differed from the measured residual resistivities of 67 solutes and vacancies, in 12 elemental metals, by 30% on average, where our limit for passing is 35%. The 6 vacancies were off by a factor of 1.6 on average (5 too high), and the 12 solutes in cobalt by a factor of 1.6 on average (11 too low). The worst was a magnetic solute, too low by a factor of 4.9 in r²SCAN, but within a quarter in three other functionals. The main method differed from 6 less certain values, among them Ru's only two, by a factor of 2.3 on average. We found no measurement for Rh, Ir or a compound.", "host": {"formula": "Cu", "structure": "fcc", "space group": "Fm-3m (225)", "a, b and c in r²SCAN, Å": [3.576, 3.576, 3.576]}, "defects": [{"defect": "Ta on the Cu site", "the added resistivity in the dilute limit, in µΩ·cm per at.%, as a mean over directions": {"r²SCAN": 15.1, "PBEsol": 15.2, "RPBE": 15.2, "LAK": 14.9}, "the methods' range, as % of their mean": 2, "that resistivity from the small cell, in r²SCAN": {"relaxed": 15.5, "with the host's atoms left on their sites": 15.5, "relaxed, with spin–orbit coupling": 15.4}, "the relaxed defect, in r²SCAN": {"nearest atoms' distances from it, Å (and those of their sites in the perfect crystal)": ["12 Cu at 2.59 (2.53)"], "largest move of a host atom, Å": 0.06, "swelling of the crystal at a fixed number of sites, Å³, from the stress": 8.1, "Bader charge, e": 1.17}, "search": {"starts": 1}, "doubts": ["Some of these results are doubtful; see the notes after them."], "notes_on_the_results": {"doubts": ["Its r²SCAN energy of formation is about 0.3 eV lower than in the small cell, and so may not have converged."]}}], "series": ["The resistivity of Ta in place of an atom in conductors for wiring", "The resistivity of foreign atoms on the Cu site of Cu"], "structures, in r²SCAN": {"crystal": {"primitive vectors, Å": [[0.0, 1.7879, 1.7879], [1.7879, 0.0, 1.7879], [1.7879, 1.7879, 0.0]], "atoms, Å": ["Cu 0 0 0"], "supercell, in primitive vectors": [[6, 0, 0], [0, 6, 0], [0, 0, 6]]}, "Ta on the Cu site": {"place in the crystal, Å": [0.0, 0.0, 0.0], "nearest atoms, from there": ["Ta 0 0 0", "Cu 1.831 1.831 0", "Cu -1.831 -1.831 0", "Cu 1.831 0 1.831", "Cu 0 -1.831 1.831", "Cu -1.831 0 -1.831", "Cu 0 1.831 -1.831", "Cu 0 1.831 1.831", "Cu -1.831 0 1.831", "Cu -1.831 1.831 0", "Cu 0 -1.831 -1.831", "Cu 1.831 0 -1.831", "Cu 1.831 -1.831 0", "Cu 0 0 3.572", "Cu 0 3.572 0", "Cu -3.572 0 0", "Cu 3.572 0 0", "Cu 0 -3.572 0", "Cu 0 0 -3.572"]}}, "run_times": ["r²SCAN relaxation of the perfect crystal in our DFT code (1 atoms): 4 s on 8 vCPUs (AMD EPYC).", "r²SCAN relaxations from several starts, without symmetry, in our DFT code (64 atoms): 411 s on 16 vCPUs (AMD EPYC).", "r²SCAN search for lower electronic states in our DFT code (64 atoms): 265 s on 16 vCPUs (AMD EPYC).", "PBEsol stresses of the perfect crystal, for its volume, in our DFT code (1 atoms): 5 s on 8 vCPUs (AMD EPYC).", "PBEsol search for lower electronic states in our DFT code (64 atoms): 89 s on 16 vCPUs (AMD EPYC).", "RPBE stresses of the perfect crystal, for its volume, in our DFT code (1 atoms): 6 s on 8 vCPUs (AMD EPYC).", "RPBE search for lower electronic states in our DFT code (64 atoms): 111 s on 16 vCPUs (AMD EPYC).", "r²SCAN relaxation in our DFT code (216 atoms): 92 s on 16 vCPUs (AMD EPYC).", "r²SCAN residual resistivity in our DFT code, 3 runs (64 to 216 atoms): 33 to 321 s each on 16 vCPUs (AMD EPYC).", "PBEsol residual resistivity in our DFT code (216 atoms): 302 s on 16 vCPUs (AMD EPYC).", "RPBE residual resistivity in our DFT code (216 atoms): 274 s on 16 vCPUs (AMD EPYC).", "LAK stresses of the perfect crystal, for its volume, in our DFT code (1 atoms): 6 s on 8 vCPUs (AMD EPYC).", "LAK residual resistivity in our DFT code (216 atoms): 272 s on 16 vCPUs (AMD EPYC).", "r²SCAN+SOC residual resistivity in our DFT code (64 atoms): 198 s on 16 vCPUs (AMD EPYC).", "r²SCAN single point on the perfect supercell in our DFT code, 2 runs (64 to 216 atoms): 12 to 35 s each on 16 vCPUs (AMD EPYC).", "PBEsol single point on the perfect supercell in our DFT code (216 atoms): 30 s on 16 vCPUs (AMD EPYC).", "RPBE single point on the perfect supercell in our DFT code (216 atoms): 32 s on 16 vCPUs (AMD EPYC).", "r²SCAN stresses of the perfect crystal, for its volume, in our DFT code (1 atoms): 7 s on 8 vCPUs (AMD EPYC)."]}